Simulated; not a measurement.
{"formula": "Na2Sb4O7", "space_group": "C2/c", "property": "orbital make-up of the electronic states", "method": {"name": "r²SCAN, with Löwdin's projections of the states", "program": "our DFT code", "known_error": "In our tests on 61 crystals, our DFT code and VASP agreed within 0.05 eV on a centre and 1 point on a share nine times in ten, but another choice of orbitals often changes a share by 10 to 60% of itself, and typically moves a centre by 0.1 eV, or by 0.3 for an early metal's d and 0.7 for a metal's p."}, "notes": ["Our DFT code projects the states on free atoms' orbitals, made orthogonal by Löwdin's method, and our own script averages over energy, so counts and shares are approximate.", "A shell's centre is the mean energy of the middle 80% of its filled states, over all its element's atoms, and its marks are the means around their 10% and 90% points. Its count includes its share of the bonds, so a formally empty shell has one too.", "What a shell has below the lowest energy that is counted, as in the 2s bands of N, O and F, is left out, so its count can be short.", "Energies are from the valence-band top, and states are counted down to −12 eV, or −17 for Sb 5s. A shell may have gaps between its marks, so its centre is a mean and needn't be a level. Weight in a distant band can pull a mark far out, and the centre too.", "The shares of the highest filled and the lowest empty state are means over any states that are degenerate with them. Those within 0.3 eV can differ, since a flatter band nearby can outweigh that state.", "The rest of the states lies in shells that aren't named, such as most elements' outer s, or in no orbital, as between the atoms. Most metals' empty p shells aren't projected on, so their neighbours' counts and shares take in part of that weight.", "These states are calculated without spin–orbit coupling, which would split Sb 5p.", "The remaining notes are on the crystal's structure and ground state.", "The gap in r²SCAN is typically 20 to 30% too narrow, by our tests."], "structure": {"cell": {"a": 11.259, "b": 16.712, "c": 5.688, "beta": 117}, "sites": [["Na", "8f", 0.0801, 0.0931, 0.0731], ["Sb", "8f", 0.1421, 0.2453, 0.682], ["Sb", "8f", 0.214, 0.4318, 0.2758], ["O", "4e", 0, 0.8044, 0.25], ["O", "8f", 0.1357, 0.1357, 0.4932], ["O", "8f", 0.2067, 0.3158, 0.0422], ["O", "8f", 0.1935, 0.0131, 0.8996]], "relaxed_in": "r²SCAN", "starting_structure": "a measured one from the Crystallography Open Database"}, "values": {"filled_shells": {"Sb 5s": {"electrons_per_atom": 1.5, "centre_eV": -6.11, "lower_mark_eV": -9.2, "upper_mark_eV": -0.5}, "Sb 5p": {"electrons_per_atom": 1.6, "centre_eV": -3.17, "lower_mark_eV": -5.4, "upper_mark_eV": -0.5}, "O 2p": {"electrons_per_atom": 5.1, "centre_eV": -2.83, "lower_mark_eV": -6.2, "upper_mark_eV": -0.9}}, "shares_within_0.3_eV_of_the_valence_band_top_percent": {"O 2p": 58, "Sb 5s": 20, "Sb 5p": 19, "the rest": 3}, "shares_within_0.3_eV_of_the_conduction_band_bottom_percent": {"Sb 5p": 62, "O 2p": 17, "Sb 5s": 2, "the rest": 19}, "shares_of_the_highest_filled_state_percent": {"O 2p": 60, "Sb 5s": 22, "Sb 5p": 16, "the rest": 3}, "shares_of_the_lowest_empty_state_percent": {"Sb 5p": 63, "O 2p": 17, "Sb 5s": 2, "the rest": 19}}, "ground_state": {"method": "r²SCAN", "program": "our DFT code", "energy_above_hull_meV_per_atom": 0, "magnetic_order": "none"}, "run_times": {"this_property": ["Our DFT code, r²SCAN single point with density of states (26 atoms, 5×5×5 k-mesh, 11×11×11 k-mesh for the density of states): 3.1 min on 16 vCPUs (AMD EPYC)."]}}